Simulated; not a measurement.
{"formula": "CrRhIr2", "space_group": "Amm2", "property": "Mössbauer parameters", "of": {"nucleus": "193Ir"}, "method": {"name": "r²SCAN", "program": "dft", "known_error": "These runs use the DFT code's usual PAW data, as the ground state did."}, "notes": ["The hyperfine field rests on the calculated magnetic order, leaves out its orbital and dipolar parts, which can be as large, and isn't given as a value. It has hardly been tested at this nucleus, and may be several times off.", "Spin–orbit coupling is left out, which can move the gradients at and beside Ir. In our tests it moved some heavy elements' by next to nothing, and Bi's in Bi₂Se₃ by over half.", "The gradients are those of the magnetic state, whose order, uneven filling of the orbitals or slight distortion can give a site a gradient or an asymmetry that the structure's symmetry forbids.", "A range runs over a site's atoms, which the magnetic state makes differ.", "The remaining notes are on the crystal's structure and ground state.", "r²SCAN puts the magnetic metals Cr, Fe and Co too low in energy beside many of their compounds, so one that has been made can seem unstable, most of all where that element is among its competing phases.", "r²SCAN can give a metal moments that are too large, or that the real one lacks, and can choose the wrong order."], "caution": "Some of these results are doubtful; see the notes after them.", "structure": {"cell": {"a": 4.312, "b": 5.397, "c": 9.368}, "sites": [["Cr", "2a", 0, 0, 0], ["Cr", "2b", 0.5, 0, 0.3348], ["Rh", "4d", 0, 0.2487, 0.2514], ["Ir", "2a", 0, 0, 0.5001], ["Ir", "2b", 0.5, 0, 0.8354], ["Ir", "4e", 0.5, 0.2471, 0.0837]], "relaxed_in": "r²SCAN", "starting_structure": "a calculated one from the Open Quantum Materials Database"}, "values": {"sites": {"Ir1": {"isomer_shift_mm_per_s": 0.76, "quadrupole_splitting_mm_per_s": {"from": -1.33, "to": -0.67}, "Vzz_1e21_V_per_m2": {"from": -7.88, "to": -4.28}, "asymmetry": {"from": 0.29, "to": 0.76}, "Vzz_axis": "along a", "contact_hyperfine_field_T": null}, "Ir2": {"isomer_shift_mm_per_s": 0.78, "quadrupole_splitting_mm_per_s": -0.87, "Vzz_1e21_V_per_m2": -5.56, "asymmetry": 0.27, "Vzz_axis": "at 33° to its shortest bond (to Cr)", "contact_hyperfine_field_T": null}, "Ir3": {"isomer_shift_mm_per_s": 0.76, "quadrupole_splitting_mm_per_s": -0.7, "Vzz_1e21_V_per_m2": -4.37, "asymmetry": 0.47, "Vzz_axis": "at 26° to its shortest bond (to Cr)", "contact_hyperfine_field_T": null}}, "mean_isomer_shift_mm_per_s": 0.77}, "ground_state": {"method": "r²SCAN", "program": "dft", "energy_above_hull_meV_per_atom": 34, "magnetic_order": "ferrimagnetic"}, "notes_on_the_results": {"notes": ["The parameters are for atoms at rest. Velocities are for the γ ray of 73 keV. The splitting has the sign of eQVzz, for the ground level's tabulated quadrupole moment Q of +751 mb (Stone, IAEA, INDC(NDS)-0833, 2021). A site's number counts its element's sites in the structure's order.", "At Ir1 the calculation gives a contact hyperfine field of −49.3 to −11.6 T, counted as positive along the crystal's net spin moment.", "At Ir2 the calculation gives a contact hyperfine field of −35.6 T, counted as positive along the crystal's net spin moment.", "At Ir3, a coarser mesh of k-points changes the quadrupole splitting by 0.04 mm/s.", "At Ir3 the calculation gives a contact hyperfine field of −32.0 T, counted as positive along the crystal's net spin moment.", "By Löwdin's projections in the DFT code, Ir1's d orbitals hold 7.86 electrons, and dxy + dx²−y² − (dxz + dyz)/2 − dz² is +0.05, with z along the axis of Vzz; Ir2's d orbitals hold 7.88 electrons, and dxy + dx²−y² − (dxz + dyz)/2 − dz² is +0.01, with z along the axis of Vzz; Ir3's d orbitals hold 7.87 electrons, and dxy + dx²−y² − (dxz + dyz)/2 − dz² is −0.01, with z along the axis of Vzz. These counts move charge from anions to cations, so they compare only between sites with like neighbours, and to about 0.03 electron. A positive imbalance makes Vzz more positive, but uneven p orbitals, which aren't counted, often outweigh it.", "The isomer shift is against Ir metal, from the density at the nucleus by a straight line that is fitted to the measured shifts of 7 sites. So few sites make the known error itself unsure, and five of them are complex ions, which we calculated in salts of our own choice.", "The remaining notes are on the crystal's structure and ground state.", "In its magnetic order, a distortion shifts atoms by up to 0.01 Å, which is averaged out in the structure that is given."]}, "run_times": {"this_property": ["r²SCAN single point with electric field gradients (32 atoms, 224 k-points, spin-polarised): 6.4 min on 16 vCPUs (Intel Xeon).", "r²SCAN single point with electric field gradients on a coarser k-mesh as a check (32 atoms, 128 k-points, spin-polarised): 2.4 min on 16 vCPUs (Intel Xeon).", "r²SCAN single point (32 atoms, 240 k-points, spin-polarised): 12 min on 16 vCPUs (AMD EPYC).", "Together these used 5.7 vCPU-hours."]}}